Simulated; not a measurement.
{"formula": "La4RhAgAu2", "space_group": "R-3m", "property": "relaxed structure and formation energy", "method": {"name": "r²SCAN", "program": "our DFT code", "known_error": "On alloys and other crystals with few anions or none in our tests, it missed measured formation enthalpies by 0.05 eV per atom and volumes by 1.5% on average. Its competing phases and elements may have used any of our builds. Put on one zero, their energies agreed within 0.13 meV per atom in nine of ten, but about one magnetic run in fifty ended in another state."}, "notes": ["A learned potential took the relaxation's first steps, and DFT finished it. No distortion of lower symmetry was looked for, except any that an order of spins or orbitals brings, so the crystal may be unstable against one.", "The values with spin–orbit coupling rest on a further run, with no atom moved. All the others leave it out. In our tests on six compounds, our DFT code and VASP differed by 0.01 eV per atom on average in the coupling's effect on the formation energy.", "The hull is built from a list of measured and predicted phases of these elements, in the same method. Most of those were relaxed by a learned potential and then loosely by DFT, which in a few left the potential's cell as it was.", "In our tests the cohesive energies of 22 transition metals missed by 0.4 eV per atom on average, and a compound carries its elements' errors in proportion.", "The states at the Fermi level are averaged over about 0.1 eV.", "A label such as La1 counts that element's sites, in the structure's order.", "The formation energy is relative to double hcp La, fcc Rh, fcc Ag and fcc Au.", "Our list of phases has no other structure of this formula, so none was compared."], "values": {"formation_energy_eV_per_atom": -0.667, "energy_above_hull_meV_per_atom": 66, "cohesive_energy_eV_per_atom": 4.53, "band_gap_eV": 0.0, "states_at_fermi_level_per_eV_per_atom": 0.89, "unenhanced_sommerfeld_coefficient_mJ_per_K2_per_mol_of_atoms": 2.09, "density_g_per_cm3": 9.27, "volume_Å3_per_atom": 25.99, "magnetic_order": "none", "formation_energy_with_spin_orbit_eV_per_atom": -0.678, "band_gap_with_spin_orbit_eV": 0.0, "states_at_fermi_level_with_spin_orbit_per_eV_per_atom": 0.83, "dimensions_of_bonding": 3, "is_polar": false, "nearest_neighbours_Å": {"La–Rh": 2.97, "La–Au": 3.12, "La–Ag": 3.32}, "neighbours": {"La1": "1 Rh at 2.97 Å, 4 Au (3 at 3.12 and 1 at 3.14 Å), 3 Ag at 3.32 Å and 6 La (3 at 3.72 and 3 at 4.00 Å)", "La2": "3 Rh at 3.19 Å, 4 Au (1 at 3.26 and 3 at 3.43 Å), 1 Ag at 3.39 Å and 6 La (3 at 3.52 and 3 at 3.72 Å)", "Rh": "8 La (2 at 2.97 and 6 at 3.19 Å) [cube]", "Ag": "8 La (6 at 3.32 and 2 at 3.39 Å) and 6 Au at 3.59 Å", "Au": "8 La at 3.12 to 3.43 Å and 3 Ag at 3.59 Å"}, "shortest_distances_of_other_pairs_Å": {"Rh–Au": 3.89}, "lowest_mixture_of_other_formulas": [{"formula": "LaAu", "space_group": "Cmcm", "share_of_atoms": 0.5, "formation_energy_eV_per_atom": -0.9, "structure_is_from": "the Materials Project"}, {"formula": "La2RhAg", "space_group": "P2_1/m", "share_of_atoms": 0.5, "formation_energy_eV_per_atom": -0.565, "structure_is_by_analogy": true}], "energy_above_that_mixture_meV_per_atom": 66}, "structure": {"cell": {"a": 5.313, "c": 25.516}, "sites": [["La", "6c", 0, 0, 0.1165], ["La", "6c", 0, 0, 0.3672], ["Rh", "3a", 0, 0, 0], ["Ag", "3b", 0, 0, 0.5], ["Au", "6c", 0, 0, 0.2395]], "relaxed_in": "r²SCAN", "before_relaxation": {"source": "a calculated one from the Alexandria database", "space_group": "R-3m", "cell": {"a": 5.332, "c": 25.613}, "sites": [["La", "6c", 0, 0, 0.1165], ["La", "6c", 0, 0, 0.3672], ["Rh", "3a", 0, 0, 0], ["Ag", "3b", 0, 0, 0.5], ["Au", "6c", 0, 0, 0.2403]]}}, "notes_on_the_results": {"notes": ["No lower state came from starting with parallel or opposed spins."]}, "run_times": {"relaxation_and_ground_state": ["The learned potential PET-MAD, first guess at the structure, which DFT may not use (8 atoms): 15 s on 4 vCPUs (AMD EPYC).", "Our DFT code, r²SCAN single point, 9 runs (8 atoms): from 10 s (196 k-points, light settings) to 33 s (196 k-points, spin-polarised, light settings) on 4 vCPUs (AMD EPYC), summing to 2.8 min.", "Our DFT code, r²SCAN single point, 2 runs (16 atoms, 98 k-points, spin-polarised, light settings): 13 to 14 s each on 16 vCPUs (AMD EPYC).", "Our DFT code, r²SCAN relaxation (8 atoms, 196 k-points, 6 steps): 24 s on 4 vCPUs (AMD EPYC).", "Our DFT code, r²SCAN single point with band energies (8 atoms, 256 k-points, bands at 150 k-points): 11 s on 16 vCPUs (AMD EPYC).", "Our DFT code, r²SCAN single point with density of states (8 atoms, 108 k-points, 864-point k-mesh for the density of states): 16 s on 4 vCPUs (AMD EPYC).", "Our DFT code, r²SCAN+SOC single point with density of states (8 atoms, 108 k-points, 864-point k-mesh for the density of states): 29 s on 16 vCPUs (AMD EPYC).", "Together these used 33 vCPU-minutes."]}}